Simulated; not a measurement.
{"formula": "LiTaO3", "space_group": "R3c", "property": "sound speeds, the Debye temperature, and rough estimates of the thermal conductivity", "method": {"name": "Christoffel's equation for sound, starting from the crystal as relaxed in optB86b-vdW", "program": "VASP 6.6.1", "run_in": "optB86b-vdW", "by_quantity": ["Debye temperature, longitudinal speed of sound, transverse speed of sound: optB86b-vdW, from the elastic constants"], "in_general": "The elastic constants, from strained cells in the ground state's own method, give the speeds and the Debye temperature. Cahill's model gives the conductivity of a glass, and Slack's formula a rough one for the crystal, with no scattering calculated and the anharmonicity guessed from Poisson's ratio. In our test on 51 measured crystals, with r²SCAN's elastic constants, Slack's was typically off by a factor of 2.6, either way. The ground state's own program gives the stresses. Our own scripts fit the elastic constants to them, and apply the published formulas."}, "values": {"longitudinal_sound_speed_of_a_polycrystal_in_km/s": 5.81, "shear_sound_speed_of_a_polycrystal_in_km/s": 3.47, "Debye_mean_of_the_sound_speeds_in_km/s": 3.83, "highest_sound_speed_in_any_direction_in_km/s": 6.07, "lowest_sound_speed_in_any_direction_in_km/s": 3.32, "acoustic_impedance_of_a_polycrystal_in_MRayl": 43.0, "Debye_temperature_from_the_elastic_constants_in_K": 520, "least_lattice_thermal_conductivity_at_300_K_by_Cahill's_model_in_W/(m_K)": 1.24, "lattice_thermal_conductivity_at_300_K_by_Slack's_formula_in_W/(m_K)": 17.8}, "structure": {"cell": {"a": 5.151, "c": 13.837}, "sites": [["Li", "6a", 0, 0, 0], ["Ta", "6a", 0, 0, 0.2172], ["O", "18b", 0.0456, 0.3438, 0.2867]], "relaxed_in": "optB86b-vdW", "starting_structure": "a measured one from the Crystallography Open Database"}, "notes_on_the_results": {"notes": ["Sound, from the elastic constants by VASP's optB86b-vdW: in a polycrystal 5.81 km/s lengthwise and 3.47 in shear, from a bulk modulus of 131 GPa, a shear modulus of 88.9 GPa and a density of 7.39 g/cm³. Its acoustic impedance is 43.0 MRayl.", "The three waves' speeds in km/s are 5.63, 3.68 and 3.34 along a; 6.05, 3.55 and 3.55 along c. Over all directions they range from 3.32 to 6.07.", "Debye temperature: 520 K, from a mean speed of 3.83 km/s, which is over the single crystal's directions and weights the slowest waves most.", "Cahill's model gives 1.24 W/(m K) at 300 K for the conductivity that its lattice would have as a glass, which is roughly the least that it could have.", "Slack's formula gives 18 W/(m K) at 300 K, for 10 atoms in the primitive cell and a Grüneisen parameter of 1.38, which is only guessed from Poisson's ratio, 0.22. No scattering of phonons was calculated."]}, "run_times": {"this_calculation": ["The learned potential PET-OMat, finite-difference Hessian to precondition DFT's relaxation, 5 runs (10 atoms): 11 s each on 4 vCPUs (AMD EPYC), summing to 55 s.", "VASP, optB86b-vdW relaxation in a fixed cell for the elastic constants, 5 runs (10 atoms, 6×6×6 k-mesh): from 81 s (2 steps) to 8.4 min (3 steps) on 16 vCPUs, summing to 28 min.", "Together these used 7.5 vCPU-hours."]}}